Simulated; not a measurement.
{"formula": "Nb6GaAl", "space_group": "Pm-3", "property": "electric field gradients and quadrupole couplings", "method": {"name": "r²SCAN", "program": "dft", "known_error": "In our tests on 74 crystals, 83 quadrupole couplings of various elements lay typically 10% from the measured ones, and within 25% four times in five, though small ones can be far off."}, "notes": ["The gradients are for atoms at rest. Vzz is the tensor's principal value of largest size. A coupling is the size of eQVzz/h, for the isotope's tabulated quadrupole moment Q (Stone, IAEA, INDC(NDS)-0833, 2021)."], "values": {"sites": {"Nb": {"Vzz_1e21_V_per_m2": 13.5, "asymmetry": 0.24, "Vzz_axis": "along ⟨100⟩ (towards a neighbouring Nb)", "isotope": "93Nb", "quadrupole_coupling_size_MHz": 104, "highest_NQR_line_MHz": 17.3}, "Ga": {"Vzz_1e21_V_per_m2": 0.0}, "Al": {"Vzz_1e21_V_per_m2": 0.0}}}, "structure": {"cell": {"a": 5.172}, "sites": [["Nb", "6f", 0.2529, 0, 0.5], ["Ga", "1a", 0, 0, 0], ["Al", "1b", 0.5, 0.5, 0.5]], "relaxed_in": "r²SCAN", "starting_structure": "a calculated one from the Materials Project"}, "ground_state": {"method": "r²SCAN", "program": "dft", "energy_above_hull_meV_per_atom": 37, "magnetic_order": "none"}, "notes_on_the_results": {"notes": ["By Löwdin's projections, Nb's d orbitals hold 4.35 electrons, and dxy + dx²−y² − (dxz + dyz)/2 − dz² is −0.13, with z along the axis of Vzz. These counts move charge from anions to cations, so they compare only between sites with like neighbours, and to about 0.03 electron. A positive imbalance makes Vzz more positive, but uneven p orbitals, which aren't counted, often outweigh it."]}, "run_times": {"this_property": ["r²SCAN single point with electric field gradients (8 atoms, 2,662 k-points): 8 s on 16 vCPUs (AMD EPYC).", "r²SCAN single point with electric field gradients (8 atoms, 1,372 k-points): 12 s on 4 vCPUs (AMD EPYC).", "r²SCAN single point (8 atoms, 686 k-points): 13 s on 4 vCPUs (AMD EPYC).", "Together these used 3.8 vCPU-minutes."]}}